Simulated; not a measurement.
{"material": "Fddd TiSi₂(001) on Pm-3m ScPt(111)", "family": "joints between two conductors", "design": {"substrate": "ScPt", "film": "TiSi2", "fit": 1}, "method": "One abrupt interface between two stoichiometric slabs in vacuum, at 0 K, with the film strained to the substrate. Indices are on the axes of each space group's standard setting. Each crystal was relaxed beforehand in r²SCAN+rVV10 in VASP. The learned potential PET-MAD ranked its faces and endings, and with D3 chose the arrangement, and but for magnetic metals and some other magnets set the film's thinning and inner displacements and each slab's far face, which DFT holds as they are. r²SCAN+rVV10 in our DFT code (PAW, 480 eV, dipole correction) relaxed up to 6 Å on each side of the interface, and the same atoms of each slab alone, for up to three pairs of endings. The values are those of the pair with the highest work of separation less the cost of its two cuts, which is the potential's less what the bare slabs gain in DFT.", "check_against_measurements": {"summary": "The works were compared with published values for 30 pairs. The 6 pairs of solid elements, whose values rest on estimated surface energies, were 0.27 J/m² off (root mean square), but the 24 of a metal on a carbide, nitride or boride, mostly measured as liquid drops and then raised by 28% (the median by which the solid metals' calculated surface energies exceed their liquids' measured surface tensions), were 1.3 J/m² too high on average, and their differences hardly beat predicting none (1.15 against 1.26 J/m²). The work functions of 41 faces, nearly all of elements, were 0.31 eV off, and 0.11 eV too low on average. Works between other compounds, and the distance, are unchecked. About a fifth of the library was added after this comparison: most of its magnets, ordered alloys and semimetals, every crystal of over 24 atoms, and those with Pr, Nd or a noble gas.", "properties": {"work of separation": {"bar": "missed, with an error in a change of 1.18 J/m², against a bar of 0.45 and 1.44 for predicting no change", "least_change_taken_as_resolved": "1.45 J/m²"}, "contact potential": {"bar": "missed, with an error in a change of 0.41 eV, against a bar of 0.30 and 0.82 for predicting no change", "least_change_taken_as_resolved": "0.45 eV"}}}, "warnings": ["Nothing tests how far the two crystals would react in time, or whether this interface could be grown. Other faces, endings or oxygen contents can give very different values."], "substrate": {"formula": "ScPt", "space_group": "Pm-3m", "lattice_lengths_A": [3.282, 3.282, 3.282], "face": "(111)", "cells_in_the_ending": 1, "outer_planes_before_relaxing": "Pt, Sc at 0.9 Å, Pt at 1.9 Å, Sc at 2.8 Å", "on_the_relaxed_bare_face": "each element's outermost atom lies at a depth of 0.0 Å for Pt and 0.5 Å for Sc", "bare_work_function_eV": 4.34}, "film": {"formula": "TiSi2", "space_group": "Fddd", "lattice_lengths_A": [4.777, 8.226, 8.508], "face": "(001)", "cells_in_the_ending": 1, "outer_planes_before_relaxing": "TiSi₂, TiSi₂ at 2.1 Å", "on_the_relaxed_bare_face": "each element's outermost atom lies at a depth of 0.0 Å for Ti and 0.0 Å for Si", "note": "The lattice lengths are the unstrained crystal's, and the bare levels the strained film's.", "bare_work_function_eV": 3.82}, "fit": "1 cell of TiSi₂(001) on 1 of ScPt(111), with [1-10] along [10-1], in 18.7 Å² and 32 atoms; the film is strained by −2.3% and −2.8% in the plane and +1.4% along its normal", "values": {"work_of_separation_J_per_m2": 3.25, "shortest_distance_across_A": 2.39, "contact_potential_eV": -0.52}, "standard_errors": {}, "definitions": {"work_of_separation_J_per_m2": "The energy to part the interface into two relaxed slabs, with the film still strained.", "shortest_distance_across_A": "The shortest distance between an atom of the substrate and one of the film.", "contact_potential_eV": "The film's work function less the substrate's, on the bare faces that join."}, "search": ["the learned potential PET-MAD, with D3's dispersion, relaxed 32 placings of 2 pairs of endings, and has a work of separation of 3.57 J/m² for this one", "ScPt ends, before relaxing and in one cell of its face, in Pt, Sc at 0.9 Å, Pt at 1.9 Å, Sc at 2.8 Å", "TiSi₂ ends, before relaxing and in one cell of its face, in TiSi₂, TiSi₂ at 2.1 Å"], "other_endings": ["in the same DFT with ScPt ending in Sc, Pt at 0.9 Å, Sc at 1.9 Å, Pt at 2.8 Å, which ranks 1.01 J/m² behind: contact potential +1.06 eV and work of separation 2.23 J/m², with a bare work function of 2.76 eV for ScPt and Si–Sc nearest across (its joined cell's furthest atom, of Si, moved 0.31 Å)"], "bonding": "shortest distance across 2.39 Å (Si–Pt, the film's atom first); contacts within 1.17 times their covalent radii and 0.7 Å of both atoms' shortest: Si–Pt 10.7 per nm² at 2.39–2.49 Å, Si–Sc 5.4 per nm² at 2.84 Å, Ti–Pt 10.7 per nm² at 3.01–3.03 Å, Ti–Sc 5.4 per nm² at 3.03 Å", "structure": {"cell_A": [[4.642, 0.0, 0.0], [-2.321, 4.02, 0.0], [0.0, 0.0, 38.4]], "symbols": "Sc Pt Sc Pt Sc Pt Sc Pt Sc Pt Sc Pt Sc Pt Ti Si Si Ti Si Si Ti Si Si Ti Si Si Ti Si Si Ti Si Si", "substrate_atoms": 14, "positions_from_the_learned_potential_A": [[0.0, 2.68, 6.93], [2.32, 1.34, 7.84], [-2.32, 4.02, 8.68], [0.0, 2.68, 9.62], [2.32, 1.34, 10.6], [2.32, 4.02, 11.48], [0.0, 2.68, 12.45], [2.32, 1.34, 13.4], [2.3, 4.01, 14.34], [-0.06, 2.66, 15.32], [2.29, 1.33, 16.14], [0.02, 0.0, 17.15], [0.04, 2.69, 18.14], [2.47, 1.41, 18.76], [2.55, 1.48, 31.47], [0.29, 0.15, 31.39], [0.17, 2.79, 31.38], [1.39, 3.49, 29.27], [1.37, 0.84, 29.28], [-0.91, 2.12, 29.27], [-0.92, 3.49, 27.14], [1.43, 2.13, 27.13], [3.68, 0.83, 27.13], [0.23, 1.48, 25.01], [2.51, 2.84, 25.01], [2.59, 0.12, 25.0], [2.55, 1.48, 22.87], [0.24, 0.11, 22.88], [0.21, 2.86, 22.88], [1.42, 3.5, 20.69], [1.31, 0.78, 20.75], [-0.87, 2.18, 20.75]], "relaxed_positions_A": [[0.0, 2.68, 6.93], [2.32, 1.34, 7.84], [-2.32, 4.02, 8.68], [0.0, 2.68, 9.62], [2.32, 1.34, 10.6], [2.32, 4.02, 11.48], [0.0, 2.68, 12.45], [2.32, 1.34, 13.4], [2.32, 4.02, 14.35], [0.01, 2.67, 15.32], [2.33, 1.33, 16.16], [0.03, 0.01, 17.14], [0.06, 2.7, 18.15], [2.45, 1.43, 18.81], [2.54, 1.49, 31.55], [0.27, 0.17, 31.47], [0.16, 2.81, 31.46], [1.38, 3.5, 29.35], [1.36, 0.85, 29.36], [-0.92, 2.13, 29.35], [-0.94, 3.5, 27.22], [1.42, 2.14, 27.21], [3.66, 0.84, 27.21], [0.22, 1.49, 25.08], [2.5, 2.85, 25.07], [2.57, 0.13, 25.07], [2.55, 1.49, 22.92], [0.25, 0.13, 22.95], [0.2, 2.85, 22.92], [1.41, 3.52, 20.74], [1.31, 0.78, 20.8], [-0.88, 2.19, 20.78]], "largest_force_eV_per_A": 0.011}, "run_times": ["structure search with the learned potential PET-MAD and D3 (32 atoms): 115 s on 16 vCPUs (AMD EPYC).", "r²SCAN+rVV10 relaxation of a slab in our DFT code, 5 runs (14 to 32 atoms): 22 to 102 s each on 16 vCPUs (AMD EPYC, Intel Xeon).", "r²SCAN+rVV10 single point of a slab in our DFT code, 5 runs (14 to 32 atoms): 18 to 176 s each on 16 vCPUs (AMD EPYC, Intel Xeon)."]}